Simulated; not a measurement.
{"formula": "Ca4RhAg", "space_group": "C2/c", "property": "electric field gradients and quadrupole couplings", "method": {"name": "r²SCAN", "program": "dft", "known_error": "In our tests on 74 crystals, 83 quadrupole couplings of various elements lay typically 10% from the measured ones, and within 25% four times in five, though small ones can be far off."}, "notes": ["The gradients are for atoms at rest. Vzz is the tensor's principal value of largest size. A coupling is the size of eQVzz/h, for the isotope's tabulated quadrupole moment Q (Stone, IAEA, INDC(NDS)-0833, 2021). A site's number counts its element's sites in the structure's order."], "caution": "Some of these results are doubtful; see the notes after them.", "structure": {"cell": {"a": 9.346, "b": 13.703, "c": 6.463, "beta": 122.2}, "sites": [["Ca", "8f", 0.1176, 0.1711, 0.0898], ["Ca", "8f", 0.2111, 0.4386, 0.2854], ["Rh", "4e", 0, 0.0008, 0.25], ["Ag", "4e", 0, 0.6369, 0.25]], "relaxed_in": "r²SCAN", "starting_structure": "a calculated one from the Alexandria database"}, "values": {"sites": {"Ca1": {"Vzz_1e21_V_per_m2": -1.88, "asymmetry": 0.08, "Vzz_axis": "at 13° to its shortest bond (to Rh)", "isotope": "43Ca", "quadrupole_coupling_size_MHz": 1.85, "highest_NQR_line_MHz": 0.397}, "Ca2": {"Vzz_1e21_V_per_m2": -2.19, "asymmetry": 0.78, "Vzz_axis": "towards a neighbouring Rh", "isotope": "43Ca", "quadrupole_coupling_size_MHz": 2.16, "highest_NQR_line_MHz": 0.434}, "Rh": {"Vzz_1e21_V_per_m2": -10.3, "asymmetry": 0.22}, "Ag": {"Vzz_1e21_V_per_m2": 3.55, "asymmetry": 0.56}}}, "ground_state": {"method": "r²SCAN", "program": "dft", "energy_above_hull_meV_per_atom": 0, "magnetic_order": "none"}, "notes_on_the_results": {"notes": ["At Rh and Ag, a coarser mesh of k-points may change the gradient by up to a quarter, or by 0.04 × 10²¹ V/m² where it is small."]}, "run_times": {"this_property": ["r²SCAN single point with electric field gradients, 2 runs (12 atoms): 17 s (288 k-points) and 28 s (540 k-points) on 16 vCPUs (AMD EPYC)."]}}